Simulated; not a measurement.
{"fragment": "CHNH2", "formula": "CH3N", "face": "Ru(10-11)", "about": "Part of a network of reactions for the thermal atomic layer deposition of Ru on itself. The slab was cut from the crystal at rev-vdW-DF2's lattice (a = 2.711, c = 4.276 Å), and is 6.5 Å thick, with its lowest 50% of atoms held. In rev-vdW-DF2 its surface energy is 10% above that of the lowest face that was tried, (0001). In rev-vdW-DF2's tests of this slab with Cl, CO and an adatom, a finer k-mesh than the energies' moved an energy of adsorption by up to 0.02 eV (1.0%), a wider cell (where the site was the same) by 0.008 eV (0.4%), and more held layers by 0.09 eV (4.8%), where the percentages are of those energies' mean size.", "method": "Plane-wave PAW DFT. rev-vdW-DF2 made the structures and vibrations, from starts that learned potentials proposed, and r²SCAN+rVV10, optB88-vdW and RPBE are single points on those structures. optB88-vdW is close kin to rev-vdW-DF2, so their agreement shows little, and RPBE has no dispersion, so it binds large fragments too weakly. A star marks what is adsorbed. Each fragment is alone in its cell on a clean face, where a film that grows is crowded and rough. Energies are electronic, with no zero-point energy unless they say so. The slab is Ru56, with its lowest 28 atoms held, in a cell of 0.93 nm² by 22.5 Å, with a dipole correction. Its k-mesh is 2×2 shifted for structures and 3×3 for energies, which are extrapolated from a Gaussian smearing of 0.2 eV. Each energy had a search for lower electronic states. rev-vdW-DF2's also tested for a magnet, and the other methods have spin only where it found one. Free molecules and solids were relaxed in rev-vdW-DF2 too, in cells and meshes of their own, and each method has one cutoff for them and the slab. Atoms count as bonded within 1.22 times the sum of their covalent radii plus 0.1 Å, and hollows of different stacking aren't told apart. Wavenumbers are with the slab held still, so by the reduced mass the stretch of a bond to one of its atoms is too low, by up to about half where that atom is much the lighter.", "search": "The learned potential PET-MAD relaxed 40 starts, which were made by docking it at random sites. It then tried 16 changes to the lowest. Another learned potential relaxed 96 more starts. DFT relaxed 5 of the proposed structures.", "known_errors": ["Against 9 binding energies of H, O and small molecules on Ru, Rh and Ir, derived from measurements, the mean absolute error was 0.33 eV (29% of the mean size) in rev-vdW-DF2, 0.49 (43%) in r²SCAN+rVV10, 0.33 (29%) in optB88-vdW and 0.29 (25%) in RPBE. In rev-vdW-DF2, all of them were too strong. RPBE's error is mostly that of NH₃ and two alkanes, which it binds too weakly or not at all. In rev-vdW-DF2, 7 differences between them of over 0.2 eV (0.61 on average) were 25% off, and 100% had the right sign. So rev-vdW-DF2 missed our pass mark (0.2 eV and 25%, with differences under 50% off and 85% right in sign). Trends between faces are barely tested. No measured case had a halogen, a precursor or a large ligand, or was on Mo or a compound.", "A random 75 early fragments were searched again, about three times as hard and from another seed. In rev-vdW-DF2 that found a state over 0.1 eV lower (3% of a mean formation energy) in 6 of them, by at most 0.8 eV. The larger ones among them had had about 50 to 65 starts on PET-MAD, where later ones have 112."], "formation_energy_eV": {"reaction": "CH4(g) + NH3(g) → CHNH2* + 2 H2(g)", "rev-vdW-DF2": 0.21, "r²SCAN+rVV10": 0.26, "optB88-vdW": 0.28, "RPBE": 1.12, "range": "0.91 eV, 195% of their mean size (0.07 eV without RPBE)", "signs": "agree"}, "in_rev-vdW-DF2": {"bonded": "C to 2 Ru; N to 1 Ru", "bonds_to_the_slab_Å": {"C1–Ru(s)": [2.07, 2.08], "N3–Ru(s)": [2.14]}, "own_bonds_Å": {"C1–H2": 1.1, "C1–N3": 1.48, "N3–H4": 1.03, "N3–H5": 1.03}, "bader_charge_e": -0.29, "bader_charges_e": {"C1": -0.08, "H2": 0.04, "N3": -1.0, "H4": 0.38, "H5": 0.37}, "work_function_eV": {"clean": 5.2, "with_it": 4.38}, "d_band_centre_of_the_bonded_atoms_when_clean_eV": -1.38, "largest_move_of_a_slab_atom_Å": 0.08, "wavenumbers_cm-1": "165 200 374 411 537 620 632 900 943 1083 1180 1547 2928 3305 3385", "poses_and_their_eV_above_it_on_the_structures_mesh": [["C to 2 Ru; N to 1 Ru", 0.0], ["C to 2 Ru; N to 1 Ru", 0.08], ["C to 3 Ru; N to 1 Ru", 0.24], ["C to 3 Ru; N to 1 Ru", 0.4]], "structure_Å": "C1 0.00 0.00 1.51; H2 -0.51 -0.59 2.29; N3 0.69 1.20 2.03; H4 1.50 0.99 2.62; H5 0.07 1.85 2.52; Ru(s) -1.05 0.39 -0.24; Ru(s) 1.15 -0.95 0.07; Ru(s) 1.19 1.80 0.04"}, "run_times": ["a search for a fragment's poses with the learned potential PET-MAD (61 atoms): 93 s on 16 vCPUs (AMD EPYC).", "relaxations with a learned potential, and not DFT (61 atoms): 8 s on one shared H100.", "rev-vdW-DF2 relaxation of a slab, 6 runs (56 to 61 atoms): 27 to 174 s each on 16 vCPUs (AMD EPYC, Intel Xeon).", "rev-vdW-DF2 single point on a slab, with a search for lower electronic states, 3 runs (56 to 61 atoms): 19 to 928 s each on 16 vCPUs (AMD EPYC, Intel Xeon).", "r²SCAN+rVV10 single point on a slab, with a search for lower electronic states, 2 runs (56 to 61 atoms): 134 to 305 s each on 16 vCPUs (AMD EPYC, Intel Xeon).", "optB88-vdW single point on a slab, with a search for lower electronic states, 2 runs (56 to 61 atoms): 34 to 45 s each on 16 vCPUs (AMD EPYC, Intel Xeon).", "RPBE single point on a slab, with a search for lower electronic states, 2 runs (56 to 61 atoms): 58 to 65 s each on 16 vCPUs (AMD EPYC, Intel Xeon).", "rev-vdW-DF2 force constants of an adsorbate by finite differences in the DFT code (61 atoms): 262 s on 16 vCPUs (AMD EPYC)."]}